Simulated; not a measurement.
{"material": "amorphous SiO₂/largely crystalline HfO₂ with an oxide layer of 75% Al and 25% La", "family": "dipole layers between amorphous silica and largely crystalline hafnia", "design": {"dopant": "Al", "codopant": "La", "share": 25}, "added_cations_1e14_per_cm2": {"Al": 5.44, "La": 1.81}, "method": "Learned potentials made this structure. NEP89 quenched the two films, and PET-MAD relaxed them, and then, with every mass set to 25 u, melted the middle of the stack at 5000 K, held it at 3200 K for 4.5 ps, cooled it to 1400 K in 9 ps and then to 100 K, and relaxed it. r²SCAN at 500 eV (PAW, Γ point, dipole correction) then relaxed it for up to 12 steps, towards 0.12 eV/Å. Atoms tagged 0 stayed where the potentials put them, and those tagged 2 moved as one body. The undoped stacks' and crystalline oxides' values were calculated beforehand in the DFT code, with the same PAW files. A threshold shift is the vacuum step of a blank, which is the same stack with a layer of HfO₂, less this stack's.", "check_against_measurements": "This method missed its check: for six elements, differences between mean shifts were 0.32 V off, where 0.25 was allowed and predicting no change gives 0.44. That supports a large change's direction, and not its size. The other quantities are unchecked. Measured with Al alone, in other stacks: +40 mV for each 10¹⁴/cm² (Suarez-Segovia et al., IEEE Electron Device Letters), and +0.12 V for 0.56 nm of its oxide (Zheng et al., IEEE Transactions on Electron Devices, 2022).", "limits": "There is no silicon channel, gate metal or fixed charge, and the layer was put at the interface by hand. The potentials have no explicit long-range electrostatics. PET-MAD's energies favour large dipoles more than r²SCAN's do, so it probably exaggerates differences between layers. The slab's free faces can set its gap. The melt's height is fixed by an assumed volume for each oxide, which the added thickness mostly repeats.", "note": "This is one small glass. Its step scatters from glass to glass by 0.6 to 1.2 V, depending on the layer, so only the mean of many is a prediction. A state's shares are as the DFT code divides it among the atoms, and another division would give other shares.", "zero_of_the_shifts": "The blank only adds HfO₂ to HfO₂, which should shift nothing, yet its vacuum step lies 0.26 ± 0.05 V from that of the stack with no layer, for an unknown cause. So the zero of these shifts is unsure by about that much, and those from the blank were mostly more negative than the measured ones. This layer's mean shift is negative from the blank and positive from the stack with no layer, so the calculation doesn't show which way it moves a threshold.", "threshold_shift_of_all_cells_V": {"mean": -0.22, "standard_error": 0.081, "cells": 126, "mean_from_the_stack_with_no_layer": 0.052}, "r2SCAN": {"vacuum_step_hafnia_less_silica_eV": -1.799, "slab_gap_eV": 3.765, "highest_filled_state_shares": {"O": 0.95, "Si": 0.0, "Hf": 0.01, "Al": 0.04, "La": 0.0}, "lowest_empty_state_shares": {"O": 0.4, "Si": 0.0, "Hf": 0.6, "Al": 0.0, "La": 0.0}, "threshold_shift_V": 0.181, "largest_force_left_eV_per_angstrom": 0.086, "dopants": {"Al": {"effective_coordination_number": 4.01, "oxygen_bond_angstrom": 1.781, "share_of_its_oxygens_on_Si": 0.62, "share_of_its_oxygens_on_Hf": 0.38}, "La": {"effective_coordination_number": 5.1, "oxygen_bond_angstrom": 2.443, "share_of_its_oxygens_on_Si": 0.75, "share_of_its_oxygens_on_Hf": 0.08}}, "Si_O_Si_bridges": 40, "oxygens_on_one_Si": 17, "O_O_bonds": 0}, "structure_from_the_learned_potentials": {"cell_angstrom": [10.5, 10.5, 29.0], "elements": "O O O O O O Si Si O Si Si O Si Si O O O Si O O O O O Si O Si O O O O O O Si O O Si Si Si O Si O O O O Si O O O Si O O Si Si Si O Si O O O Si O Si O O O Si O O O Si O O O Hf O Hf O O Hf O O O O O Hf Hf O O O O O O Hf O Hf O O O O Hf O O O O O O Hf Hf Hf Hf O O Hf O O O Hf Hf O O O Hf O O O Hf Hf Hf O Hf O O O Hf Hf O O Hf O O O O O Hf O O Al O O O O O Al O O Al La La Al Al Al O O O", "tags": "01001011010111000000111110000110010111011001010100001110001000111111111121122112221212221211211211112221111212112222212221212222212112111211211111111111111111111111", "positions_angstrom": [[6.141, 8.973, 7.521], [1.746, 1.322, 12.953], [9.391, 1.949, 9.281], [10.166, 5.298, 6.475], [1.121, 7.707, 9.986], [6.963, 2.756, 8.633], [8.36, 3.216, 9.457], [1.579, 10.228, 13.094], [1.742, 6.793, 5.703], [4.747, 8.68, 10.555], [8.683, 5.002, 7.081], [1.4, 9.666, 11.586], [9.466, 4.027, 12.339], [1.495, 1.742, 16.677], [5.403, 3.307, 6.675], [3.148, 7.397, 7.879], [1.824, 9.548, 8.204], [3.17, 6.574, 6.475], [3.683, 3.306, 8.653], [4.172, 9.455, 9.27], [7.074, 9.928, 13.528], [9.12, 3.452, 13.867], [6.606, 5.493, 13.467], [3.904, 3.395, 10.305], [5.532, 7.349, 10.128], [0.199, 6.823, 6.225], [8.494, 9.266, 6.797], [4.538, 7.1, 5.746], [6.724, 8.22, 5.225], [5.14, 2.662, 11.065], [0.467, 3.577, 12.09], [7.877, 6.436, 6.859], [0.592, 8.653, 8.791], [2.551, 2.843, 10.967], [10.077, 9.801, 9.274], [8.997, 0.368, 9.795], [1.849, 8.105, 11.386], [6.965, 0.126, 14.989], [7.638, 0.006, 9.035], [7.338, 9.484, 12.007], [6.553, 9.657, 16.212], [3.407, 5.007, 6.726], [8.854, 4.558, 8.654], [9.168, 5.605, 12.378], [5.357, 8.448, 6.164], [7.881, 7.955, 12.087], [4.016, 9.436, 6.506], [3.479, 8.113, 11.375], [8.147, 7.855, 6.015], [7.968, 3.675, 6.395], [6.979, 1.038, 6.688], [7.304, 10.127, 7.508], [3.365, 3.459, 15.033], [5.416, 5.758, 10.105], [5.662, 1.15, 14.926], [4.506, 4.257, 7.642], [0.11, 7.644, 7.627], [5.345, 5.358, 8.555], [5.865, 9.592, 11.298], [3.329, 9.028, 7.954], [9.567, 7.525, 5.247], [6.842, 2.643, 7.023], [8.439, 3.355, 11.172], [0.824, 2.586, 15.335], [1.291, 7.183, 12.555], [10.065, 3.64, 15.249], [4.11, 4.993, 10.727], [3.164, 1.948, 15.857], [8.465, 0.034, 11.335], [1.852, 2.812, 12.407], [9.723, 8.836, 16.03], [2.775, 9.453, 13.814], [10.222, 3.688, 23.773], [3.216, 9.389, 18.305], [3.143, 7.927, 19.868], [10.22, 10.378, 22.247], [4.971, 9.26, 21.96], [4.756, 5.618, 18.193], [4.957, 6.954, 19.695], [4.97, 6.538, 21.761], [4.971, 4.008, 21.951], [6.718, 3.688, 23.77], [5.1, 3.134, 18.405], [8.47, 9.263, 21.955], [4.819, 1.528, 19.624], [6.72, 5.126, 22.241], [10.223, 6.494, 23.713], [10.218, 1.244, 23.724], [6.65, 0.456, 19.99], [1.469, 9.258, 21.956], [10.275, 5.399, 20.116], [3.063, 5.388, 20.096], [1.47, 7.786, 23.344], [3.276, 0.139, 20.083], [3.266, 4.252, 18.47], [8.471, 4.013, 21.958], [7.963, 3.088, 18.858], [1.36, 5.587, 17.97], [10.129, 7.942, 19.722], [6.708, 9.461, 18.244], [4.978, 1.287, 21.763], [8.47, 6.54, 21.758], [3.217, 8.934, 23.775], [8.461, 0.189, 18.118], [6.566, 5.167, 16.275], [4.534, 7.03, 14.871], [6.633, 4.565, 18.081], [1.47, 2.539, 23.349], [8.366, 6.895, 19.681], [4.97, 7.787, 23.347], [3.124, 2.738, 19.883], [10.267, 2.652, 19.841], [10.222, 5.124, 22.241], [3.221, 6.491, 23.716], [1.475, 6.535, 21.758], [10.219, 8.935, 23.772], [3.22, 10.372, 22.246], [9.994, 9.246, 18.001], [6.72, 6.494, 23.715], [6.721, 8.936, 23.773], [8.471, 1.293, 21.764], [1.478, 1.544, 19.66], [1.472, 4.006, 21.954], [4.97, 8.363, 18.196], [3.222, 3.685, 23.772], [3.221, 5.124, 22.242], [8.47, 7.79, 23.343], [4.972, 2.54, 23.346], [3.223, 1.243, 23.716], [8.6, 1.397, 19.665], [1.466, 1.286, 21.766], [6.682, 8.081, 19.976], [8.38, 0.864, 15.152], [6.721, 10.378, 22.248], [9.911, 4.119, 18.479], [10.371, 0.136, 19.936], [6.641, 5.477, 20.042], [8.471, 2.54, 23.35], [4.958, 0.471, 17.904], [0.316, 0.576, 16.661], [6.725, 1.246, 23.724], [1.351, 2.95, 17.879], [0.229, 5.16, 15.209], [1.373, 6.9, 19.624], [2.89, 4.5, 16.206], [6.752, 5.297, 10.872], [9.846, 10.458, 15.325], [1.83, 7.283, 15.46], [1.434, 8.481, 18.104], [8.501, 5.549, 18.21], [8.257, 8.179, 18.07], [4.87, 3.91, 14.667], [3.285, 8.23, 15.004], [0.163, 9.958, 13.861], [9.31, 3.516, 16.638], [1.612, 5.749, 16.187], [10.279, 7.402, 14.087], [6.255, 3.16, 12.882], [5.593, 5.677, 14.925], [7.511, 6.242, 12.152], [4.489, 0.553, 16.134], [2.65, 3.596, 13.589], [3.567, 9.546, 16.235], [2.277, 0.776, 17.913]]}, "structure_after_r2SCAN": {"cell_angstrom": [10.5, 10.5, 29.0], "elements": "O O O O O O Si Si O Si Si O Si Si O O O Si O O O O O Si O Si O O O O O O Si O O Si Si Si O Si O O O O Si O O O Si O O Si Si Si O Si O O O Si O Si O O O Si O O O Si O O O Hf O Hf O O Hf O O O O O Hf Hf O O O O O O Hf O Hf O O O O Hf O O O O O O Hf Hf Hf Hf O O Hf O O O Hf Hf O O O Hf O O O Hf Hf Hf O Hf O O O Hf Hf O O Hf O O O O O Hf O O Al O O O O O Al O O Al La La Al Al Al O O O", "tags": "01001011010111000000111110000110010111011001010100001110001000111111111121122112221212221211211211112221111212112222212221212222212112111211211111111111111111111111", "positions_angstrom": [[6.141, 8.973, 7.521], [1.292, 1.687, 12.822], [9.391, 1.949, 9.281], [10.166, 5.298, 6.475], [1.134, 7.77, 10.021], [6.963, 2.756, 8.633], [8.352, 3.216, 9.436], [1.298, 10.586, 12.931], [1.742, 6.793, 5.703], [4.657, 8.768, 10.622], [8.683, 5.002, 7.081], [1.263, 9.926, 11.45], [9.292, 4.322, 12.188], [1.194, 2.26, 16.503], [5.403, 3.307, 6.675], [3.148, 7.397, 7.879], [1.824, 9.548, 8.204], [3.17, 6.574, 6.475], [3.683, 3.306, 8.653], [4.172, 9.455, 9.27], [6.91, 10.159, 13.498], [8.909, 3.808, 13.721], [6.307, 5.976, 13.377], [3.783, 3.456, 10.292], [5.428, 7.386, 10.286], [0.199, 6.823, 6.225], [8.494, 9.266, 6.797], [4.538, 7.1, 5.746], [6.724, 8.22, 5.225], [4.978, 2.755, 11.113], [0.334, 4.04, 11.957], [7.877, 6.436, 6.859], [0.592, 8.653, 8.791], [2.363, 2.995, 10.87], [10.077, 9.801, 9.274], [9.003, 0.388, 9.782], [1.736, 8.349, 11.42], [6.672, 0.613, 14.786], [7.638, 0.006, 9.035], [7.235, 9.712, 11.982], [6.036, 10.365, 16.086], [3.407, 5.007, 6.726], [8.854, 4.558, 8.654], [8.922, 5.878, 12.212], [5.357, 8.448, 6.164], [7.798, 8.196, 12.089], [4.016, 9.436, 6.506], [3.367, 8.33, 11.475], [8.147, 7.855, 6.015], [7.968, 3.675, 6.395], [6.979, 1.038, 6.688], [7.304, 10.127, 7.508], [3.097, 3.907, 14.923], [5.298, 5.796, 10.098], [5.371, 1.633, 14.584], [4.506, 4.257, 7.642], [0.11, 7.644, 7.627], [5.345, 5.358, 8.555], [5.778, 9.733, 11.269], [3.329, 9.028, 7.954], [9.567, 7.525, 5.247], [6.842, 2.643, 7.023], [8.368, 3.471, 11.094], [0.575, 3.115, 15.173], [1.07, 7.558, 12.622], [9.792, 4.12, 15.097], [3.962, 5.073, 10.674], [2.896, 2.426, 15.745], [8.42, 0.178, 11.324], [1.627, 3.14, 12.279], [9.311, 9.368, 15.868], [2.536, 9.942, 13.69], [9.792, 4.37, 23.598], [2.806, 9.98, 18.142], [2.729, 8.551, 19.705], [9.79, 11.06, 22.072], [4.54, 9.942, 21.785], [4.339, 6.227, 18.019], [4.536, 7.568, 19.518], [4.539, 7.22, 21.586], [4.541, 4.69, 21.776], [6.288, 4.37, 23.595], [4.692, 3.742, 18.247], [8.04, 9.945, 21.78], [4.387, 2.146, 19.454], [6.29, 5.808, 22.066], [9.792, 7.176, 23.538], [9.788, 1.926, 23.549], [6.244, 1.088, 19.842], [1.039, 9.94, 21.781], [9.858, 6.053, 19.939], [2.645, 6.027, 19.919], [1.039, 8.468, 23.169], [2.858, 0.769, 19.928], [2.866, 4.849, 18.308], [8.041, 4.695, 21.784], [7.553, 3.706, 18.666], [0.968, 6.14, 17.79], [9.711, 8.58, 19.534], [6.299, 10.082, 18.179], [4.548, 1.969, 21.588], [8.04, 7.222, 21.583], [2.787, 9.616, 23.6], [8.057, 0.802, 17.951], [6.246, 5.786, 16.148], [4.179, 7.522, 14.76], [6.227, 5.169, 17.934], [1.04, 3.221, 23.174], [7.97, 7.518, 19.494], [4.539, 8.469, 23.172], [2.706, 3.363, 19.724], [9.857, 3.298, 19.656], [9.792, 5.806, 22.066], [2.79, 7.173, 23.542], [1.044, 7.217, 21.584], [9.788, 9.617, 23.596], [2.79, 11.054, 22.071], [9.582, 9.849, 17.803], [6.289, 7.176, 23.54], [6.29, 9.618, 23.598], [8.041, 1.975, 21.588], [1.06, 2.166, 19.483], [1.042, 4.688, 21.78], [4.584, 8.972, 18.055], [2.791, 4.367, 23.597], [2.791, 5.806, 22.067], [8.039, 8.472, 23.168], [4.542, 3.222, 23.17], [2.792, 1.925, 23.541], [8.194, 2.035, 19.484], [1.036, 1.968, 21.591], [6.282, 8.721, 19.836], [8.081, 1.357, 14.936], [6.29, 11.06, 22.073], [9.528, 4.743, 18.284], [9.953, 0.785, 19.774], [6.227, 6.122, 19.87], [8.04, 3.222, 23.175], [4.562, 1.06, 17.771], [0.0, 1.088, 16.415], [6.294, 1.928, 23.549], [0.981, 3.491, 17.698], [-0.081, 5.646, 15.035], [0.962, 7.52, 19.434], [2.538, 4.996, 16.03], [6.606, 5.324, 10.906], [9.554, 10.93, 15.081], [1.467, 7.828, 15.382], [1.023, 9.068, 17.935], [8.112, 6.157, 18.035], [7.821, 8.795, 17.887], [4.598, 4.415, 14.633], [2.933, 8.715, 14.897], [-0.132, 10.279, 13.671], [8.994, 4.037, 16.466], [1.284, 6.259, 16.007], [9.86, 7.819, 13.948], [6.031, 3.562, 12.879], [5.258, 6.194, 14.786], [7.28, 6.516, 12.038], [4.321, 0.949, 15.945], [2.498, 3.894, 13.422], [3.216, 10.063, 16.104], [1.878, 1.33, 17.782]]}, "run_times": ["melt and quench of 2 cells with the learned potential PET-MAD, 64 runs (164 atoms): 3,128 to 5,920 s each on 4 vCPUs (AMD EPYC).", "r²SCAN relaxation, 128 runs (164 atoms): 128 to 1,549 s each on 16 vCPUs (AMD EPYC, Intel Xeon).", "HSE06 single point, 4 runs (164 atoms): 584 to 747 s each on 16 vCPUs (Intel Xeon)."]}